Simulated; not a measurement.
{"formula": "LaYBi", "space_group": "I4/mmm", "property": "a calculation that gave no result", "of": {"calculation": "magnetocrystalline anisotropy", "settings": {"functional": "r2SCAN", "self-consistent": false}}, "method": {"name": "magnetocrystalline anisotropy, for the crystal as relaxed in r²SCAN+rVV10", "program": "dft"}, "caution": "The crystal's structure or ground state is in some doubt; see the notes after the results.", "structure": {"cell": {"a": 4.51, "c": 17.997}, "sites": [["La", "4c", 0, 0.5, 0], ["Y", "4e", 0, 0, 0.1796], ["Bi", "4e", 0, 0, 0.3544]], "relaxed_in": "r²SCAN+rVV10", "starting_structure": "a calculated one from the Alexandria database"}, "ground_state": {"method": "r²SCAN+rVV10", "program": "dft", "energy_above_hull_meV_per_atom": 34, "magnetic_order": "ferromagnetic"}, "notes_on_the_results": {"notes": ["The anisotropy is not settled, since the spins' response to spin–orbit coupling could not be solved.", "The remaining notes are on the crystal's structure and ground state.", "Another structure of this formula, one from Alexandria in space group P4/nmm, lies 31 meV per atom below the crystal.", "DFT often gives a metal weak moments that the real one lacks, so this one's may not be real."]}, "run_times": {"this_calculation": ["r²SCAN single point with force-theorem magnetic anisotropy, stopped by an error (6 atoms, 243 k-points, spin-polarised): 21 s on 16 vCPUs (Intel Xeon)."]}}